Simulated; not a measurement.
{"formula": "Ca2LaPd2", "space_group": "P2_1/m", "property": "plasma frequency and Fermi velocity", "method": {"name": "r²SCAN", "program": "The DFT code and BoltzTraP2 26.3.1", "known_error": "In our tests on 28 metals, its plasma frequencies missed the measured ones by 13% in the median and were mostly too high, most of all in the magnets Fe and FeSn, at 1.7 and 2.6 times the measured."}, "notes": ["BoltzTraP2 interpolated the bands from 1528 irreducible k-points. The sums over the Fermi surface are at 300 K, without spin–orbit coupling. The plasma frequency is Drude's, unscreened. All electrons are taken to have one mean free path λ, which isn't calculated. Correlations that make electrons heavier are left out."], "values": {"plasma_frequency_eV": 2.39, "rms_fermi_velocity_1e5_m_per_s": 3.28, "resistivity_times_mean_free_path_1e-16_ohm_m2": 30.7, "lowest_plasma_frequency_eV": 1.99, "highest_plasma_frequency_eV": 2.6, "resistivity_times_mean_free_path_along_best_axis_1e-16_ohm_m2": 25.9, "resistivity_times_mean_free_path_along_worst_axis_1e-16_ohm_m2": 41.4}, "structure": {"cell": {"a": 5.774, "b": 4.506, "c": 10.972, "beta": 96.1}, "sites": [["Ca", "2e", 0.1132, 0.25, 0.3802], ["Ca", "2e", 0.2445, 0.25, 0.0354], ["La", "2e", 0.3959, 0.25, 0.7107], ["Pd", "2e", 0.6386, 0.25, 0.4722], ["Pd", "2e", 0.7593, 0.25, 0.1455]], "relaxed_in": "r²SCAN", "starting_structure": "a calculated one from the Alexandria database"}, "ground_state": {"method": "r²SCAN", "program": "dft", "energy_above_hull_meV_per_atom": 65, "magnetic_order": "none"}, "notes_on_the_results": {"notes": ["The plasma frequency is 2.60 eV at 3° from a, 2.53 along b and 1.99 at 3° from the normal to the ab plane, with a root mean square of 2.39. On their own k-mesh, these sums have 0.58 states per eV and atom at the Fermi level.", "The resistivity times λ is 25.9 × 10⁻¹⁶ Ω m² at 10° from a, 28.6 along b and 41.4 at 10° from the normal to the ab plane, with a harmonic mean of 30.7."]}, "run_times": {"this_property": ["r²SCAN single point with band energies, 8 runs (10 atoms, 168 k-points): from 12 s (bands at 202 k-points) to 28 s (bands at 320 k-points) on 16 vCPUs, summing to 2.9 min.", "BoltzTraP2, band interpolation and Boltzmann transport, 4 runs (10 atoms, 6 bands): from 3 s (76 irreducible k-points) to 17 s (1,528 irreducible k-points) on 4 vCPUs (AMD EPYC), summing to 28 s.", "Together these used 48 vCPU-minutes."]}}